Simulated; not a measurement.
{"formula": "SrNi3Ir2", "space_group": "Cmcm", "property": "Bader charges", "method": {"name": "r²SCAN, with Bader's analysis of the density", "program": "our DFT code", "known_error": "In our tests on over 100 crystals, our DFT code's and VASP's mean charges of an element differed by 0.01 e in the median, and by about 0.3 e at most, in perchlorates, where our DFT code's match a calculation with all the electrons."}, "notes": ["Sites are numbered by element in the order of the structure's list, and are given only where an element's atoms differ by 0.05 e or more.", "A Bader charge is not an oxidation state: in a salt it's usually smaller, and in an alloy it also counts how the atoms share the space.", "Our own script averages the atoms' charges, and gives any maximum of the density on a bond between two like atoms of a non-metal or metalloid to those atoms.", "Electrons between the atoms, as in an electride, count as an atom's unless the density has a maximum there.", "The values leave out spin–orbit coupling.", "The remaining notes are on the crystal's structure and ground state.", "r²SCAN can give a metal moments that are too large, or that the real one lacks, and can choose the wrong order."], "values": {"mean_charges_e": {"Sr": 1.41, "Ni": 0.01, "Ir": -0.71}, "charges_of_unlike_sites_e": {"Ni1": 0.07, "Ni2": -0.03}, "mean_basin_volumes_Å3": {"Sr": 18.4, "Ni": 13.9, "Ir": 20.4}}, "structure": {"cell": {"a": 9.818, "b": 8.073, "c": 5.1}, "sites": [["Sr", "4c", 0, 0.1811, 0.25], ["Ni", "4c", 0, 0.5765, 0.25], ["Ni", "8g", 0.1993, 0.7677, 0.25], ["Ir", "8e", 0.2927, 0, 0]], "relaxed_in": "r²SCAN", "starting_structure": "a calculated one from the Alexandria database"}, "ground_state": {"method": "r²SCAN", "program": "our DFT code", "energy_above_hull_meV_per_atom": 86, "magnetic_order": "ferromagnetic"}, "run_times": {"this_property": ["Our DFT code, r²SCAN single point with Bader charges (12 atoms, 448 k-points, spin-polarised): 99 s on 16 vCPUs (Intel Xeon)."]}}